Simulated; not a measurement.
{"formula": "Ca3NiSn4", "space_group": "Pmmn", "property": "relaxed structure and formation energy", "method": {"name": "r²SCAN", "program": "dft", "known_error": "On alloys and other crystals with few anions or none in our tests, it missed measured formation enthalpies by 0.05 eV per atom and volumes by 1.5% on average. Its competing phases and elements may have used any of our builds. Put on one zero, their energies agreed within 0.13 meV per atom in nine of ten, but about one magnetic run in fifty ended in another state."}, "notes": ["A learned potential took the relaxation's first steps, and DFT finished it. No distortion of lower symmetry was looked for, except any that an order of spins or orbitals brings, so the crystal may be unstable against one.", "The values with spin–orbit coupling rest on a further run, with no atom moved. All the others leave it out.", "The hull is built from a list of measured and predicted phases of these elements, in the same method. Most of those were relaxed by a learned potential and then loosely by DFT, which in a few left the potential's cell as it was.", "In our tests the cohesive energies of 22 transition metals missed by 0.4 eV per atom on average, and a compound carries its elements' errors in proportion.", "The states at the Fermi level are averaged over about 0.1 eV.", "A label such as Ca1 counts that element's sites, in the structure's order.", "The formation energy is relative to fcc Ca, ferromagnetic fcc Ni and grey Sn.", "Our list of phases has no other structure of this formula, so none was compared.", "r²SCAN puts grey tin, the reference for Sn, about 0.1 eV per atom too far below white tin, the metal (against the real difference in Mehl et al., arXiv:2010.07168). So a metal's formation energy can be about 0.1 eV too high for each Sn atom, as our fit to measured intermetallics also finds, with a wide scatter. That changes its energy above the hull only where elemental Sn is a competing phase."], "structure": {"origin_choice": 2, "cell": {"a": 6.02, "b": 11.258, "c": 6.172}, "sites": [["Ca", "2a", 0.25, 0.25, 0.0439], ["Ca", "4e", 0.25, 0.5101, 0.6614], ["Ni", "2b", 0.25, 0.75, 0.8267], ["Sn", "4e", 0.25, 0.6004, 0.1441], ["Sn", "4f", 0.0074, 0.25, 0.5123]], "relaxed_in": "r²SCAN", "before_relaxation": {"source": "a calculated one from the Alexandria database", "space_group": "Pmmn", "origin_choice": 2, "cell": {"a": 6.144, "b": 11.157, "c": 6.223}, "sites": [["Ca", "2a", 0.25, 0.25, 0.0507], ["Ca", "4e", 0.25, 0.5091, 0.6572], ["Ni", "2b", 0.25, 0.75, 0.825], ["Sn", "4e", 0.25, 0.5959, 0.1423], ["Sn", "4f", 0.0058, 0.25, 0.5181]]}}, "values": {"formation_energy_eV_per_atom": -0.492, "energy_above_hull_meV_per_atom": 125, "cohesive_energy_eV_per_atom": 3.48, "band_gap_eV": 0.0, "states_at_fermi_level_per_eV_per_atom": 0.52, "unenhanced_sommerfeld_coefficient_mJ_per_K2_per_mol_of_atoms": 1.22, "density_g_per_cm3": 5.19, "volume_Å3_per_atom": 26.14, "magnetic_order": "none", "formation_energy_with_spin_orbit_eV_per_atom": -0.492, "band_gap_with_spin_orbit_eV": 0.0, "states_at_fermi_level_with_spin_orbit_per_eV_per_atom": 0.52, "dimensions_of_bonding": 3, "is_polar": false, "nearest_neighbours_Å": {"Ni–Sn": 2.58, "Ca–Ni": 2.89}, "neighbours": {"Ca1": "2 Ni at 3.11 Å, 10 Sn at 3.24 to 3.99 Å and 2 Ca at 3.76 Å", "Ca2": "1 Ni at 2.89 Å, 8 Sn at 3.15 to 3.47 Å and 3 Ca (2 at 3.62 and 1 at 3.76 Å)", "Ni": "4 Sn (2 at 2.58 and 2 at 2.60 Å) and 4 Ca (2 at 2.89 and 2 at 3.11 Å)", "Sn1": "1 Ni at 2.58 Å, 3 Sn (2 at 3.12 and 1 at 3.37 Å) and 7 Ca at 3.15 to 3.99 Å", "Sn2": "1 Ni at 2.60 Å, 4 Sn (1 at 2.92, 1 at 3.10 and 2 at 3.12 Å) and 6 Ca at 3.24 to 3.59 Å"}, "lowest_mixture_of_other_formulas": [{"formula": "CaSn", "space_group": "Cmcm", "share_of_atoms": 0.708, "formation_energy_eV_per_atom": -0.75, "structure_is_from": "the Materials Project"}, {"formula": "Ni6Sn5", "space_group": "C2/c", "share_of_atoms": 0.229, "formation_energy_eV_per_atom": -0.226, "structure_is_from": "our own calculations"}, {"formula": "CaSn2", "space_group": "R-3m", "share_of_atoms": 0.062, "formation_energy_eV_per_atom": -0.548, "structure_is_by_analogy": true}], "energy_above_that_mixture_meV_per_atom": 125}, "notes_on_the_results": {"notes": ["No lower state came from starting with parallel or opposed spins."]}, "run_times": {"relaxation_and_ground_state": ["The learned potential PET-OMat, first guess at the structure, which DFT may not use (16 atoms): 12 s on 4 vCPUs (Intel Xeon).", "r²SCAN single point, 3 runs (16 atoms): from 28 s (72 k-points, light settings) to 42 s (24 k-points, spin-polarised) on 4 vCPUs (Intel Xeon), summing to 99 s.", "r²SCAN single point, 8 runs: from 17 s (16 atoms, 216 k-points) to 37 s (32 atoms, 48 k-points, spin-polarised, light settings) on 16 vCPUs (Intel Xeon), summing to 3.7 min.", "r²SCAN relaxation, 2 runs (16 atoms, 5 steps): 19 s (90 k-points) and 40 s (216 k-points) on 16 vCPUs (Intel Xeon).", "r²SCAN single point with band energies (16 atoms, 120 k-points, bands at 135 k-points): 41 s on 16 vCPUs (Intel Xeon).", "r²SCAN single point with density of states (16 atoms, 75 k-points, 600-point k-mesh for the density of states): 11 s on 16 vCPUs (AMD EPYC).", "r²SCAN+SOC single point with density of states (16 atoms, 75 k-points, 600-point k-mesh for the density of states): 2.6 min on 16 vCPUs (Intel Xeon).", "Together these used 2.3 vCPU-hours."]}}